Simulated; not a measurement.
{"formula": "Sc5Ga2Te", "space_group": "I4/mcm", "property": "a calculation that gave no result", "of": {"calculation": "magnetocrystalline anisotropy", "settings": {"functional": "r2SCAN", "self-consistent": false}}, "method": {"name": "magnetocrystalline anisotropy, for the crystal as relaxed in r²SCAN", "program": "dft"}, "notes": ["The remaining notes are on the crystal's structure and ground state.", "r²SCAN can give a metal moments that are too large, or that the real one lacks, and can choose the wrong order."], "structure": {"cell": {"a": 7.279, "c": 12.985}, "sites": [["Sc", "4c", 0, 0, 0], ["Sc", "16l", 0.1625, 0.6625, 0.1439], ["Ga", "8h", 0.3684, 0.8684, 0], ["Te", "4a", 0, 0, 0.25]], "relaxed_in": "r²SCAN", "starting_structure": "a calculated one from the Alexandria database"}, "ground_state": {"method": "r²SCAN", "program": "dft", "energy_above_hull_meV_per_atom": 28, "magnetic_order": "ferromagnetic"}, "notes_on_the_results": {"notes": ["The anisotropy is not settled, since the spins' response to spin–orbit coupling could not be solved."]}, "run_times": {"this_calculation": ["r²SCAN single point with force-theorem magnetic anisotropy, stopped by an error (16 atoms, 5×5×5 k-mesh, spin-polarised): 86 s on 16 vCPUs (Intel Xeon)."]}}